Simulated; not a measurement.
{"formula": "RuHCl6", "space_group": "C2/m", "property": "magnetocrystalline anisotropy and orbital moments", "method": {"name": "r²SCAN with spin–orbit coupling, in the projected form, by second variation", "program": "dft", "known_error": "Our tests hardly cover such a crystal, and so don't give its error. r²SCAN has no unique form for spins that can tilt. On 60 random magnets with small cells, in the DFT code but with older PAW data and coarser k-meshes, the spin–orbit part in its multicollinear form, which we trust less, differed from the projected form's by a median of 21%, and had the other sign for 6. In the projected form, second variation came within 10% of self-consistent runs for 56 of the 58 of those that had both."}, "notes": ["With 4d and 5d ions we have set three insulators against measurements, whose sizes are uncertain by a factor of two or three. For SrRu₂O₆ and NaOsO₃ r²SCAN gave the measured easy axis, but a smaller size, by up to about five times, or fifteen with canting left out. For (NH₄)₂ReF₆, with rubidium standing in for its ammonium, it gave about twice the size that a powder's susceptibility suggests, and the other sign.", "The anisotropy is for 0 K, and includes the dipolar energy. We haven't tested the orbital moments against measurements.", "An element's sites are numbered as they come in the structure.", "The remaining notes are on the crystal's structure and ground state.", "Without a U, the gap in r²SCAN+rVV10 of a compound with moments on an open d shell can be several times too narrow.", "r²SCAN+rVV10 can choose the wrong magnetic order, or give one to a crystal that really has none."], "caution": "The crystal's structure or ground state is in some doubt; see the notes after the results.", "structure": {"cell": {"a": 6.152, "b": 10.408, "c": 6.015, "beta": 113.14}, "sites": [["Ru", "2a", 0, 0, 0], ["H", "2c", 0, 0, 0.5], ["Cl", "4i", 0.2157, 0, 0.7473], ["Cl", "8j", 0.2429, 0.1542, 0.235]], "relaxed_in": "r²SCAN+rVV10", "starting_structure": "a calculated one from the Alexandria database"}, "values": {"anisotropy_constant_MJ_per_m3": 1.39, "anisotropy_energy_meV_per_magnetic_atom": 1.5, "easy_axis": "[1 0 −0.97]", "hard_axis": "b", "direction_is_clear_of_the_known_error": null, "orbital_moments_μB": {"spins along [1 0 −0.97]": {"Ru": 0.025, "Cl2": 0.008}, "spins along [0.95 0 1]": {"Ru": 0.012, "Cl2": 0.008}}}, "ground_state": {"method": "r²SCAN+rVV10", "program": "dft", "energy_above_hull_meV_per_atom": 31, "magnetic_order": "antiferromagnetic"}, "notes_on_the_results": {"notes": ["In the calculated order, spins are opposed in all of the Ru–Ru pairs at 6.02 Å and in all at 6.05 Å. The real crystal's pattern can be another.", "These values may be far off, even in sign, since it is an insulator whose Ru has a d orbital of the minority spin that is 52% full.", "Spin–orbit coupling is added to the collinear state by second variation. In r²SCAN the spin moments within atomic spheres are Ru ±1.61, Cl2 ±0.16 μB. Without spin–orbit coupling, and on a rough k-mesh, the gap is about 0.7 eV.", "The easiest direction comes out as [1 0 −0.97]. Spins along [0.95 0 1] cost 1.54 meV per magnetic atom more, and along b, the hardest, 1.75. The barrier between the first two is K = 1.39 MJ/m³.", "In meV per magnetic atom, the energy along [0.95 0 1] less that along [1 0 −0.97] is made of +1.55 from spin–orbit coupling in second variation and −0.01 from the dipolar fields between the atoms (without a sample's shape). Half the change in each element's spin–orbit energy is Ru +0.74, H +0.00, Cl +0.73. That splits what two elements cause together equally between them, and would add up to the first part if second order were exact.", "Orbital moments are means over a site's atoms, projected on orthogonalised (Löwdin) atomic orbitals, in second variation, and positive where parallel to the atom's spin.", "The dipolar part is summed over the spin density of the run without spin–orbit coupling. It leaves out each atom's field on itself, taking an atom to be all the points that lie nearest to it. With touching spheres as the atoms, it would be +0.00 meV per magnetic atom, in place of −0.01.", "In its projected form, r²SCAN sees the spin density only along the direction that is being tested, so a tilt of the spins away from that direction has no exchange field.", "The finest k-mesh has 432 points, with a smearing of 0.05 eV. The directions are compared by their free energies at that smearing. The PAW data and the cutoff, of 561 eV, are the defaults of the DFT code.", "The remaining notes are on the crystal's structure and ground state.", "The ground state leaves out spin–orbit coupling, which is strong on Ru, and can change or remove the moments, and with them the order and any gap."]}, "run_times": {"this_property": ["r²SCAN single point (16 atoms, 54 k-points, spin-polarised): 30 s on 4 vCPUs (Intel Xeon).", "NumPy and SciPy, dipolar sum over the spin density: 14 s on 4 vCPUs (Intel Xeon).", "r²SCAN single point with force-theorem magnetic anisotropy, continued from the converged state (16 atoms, 54 k-points, 432-point k-mesh for the non-self-consistent bands, spin-polarised): 7.5 min on 4 vCPUs (Intel Xeon).", "Together these used 33 vCPU-minutes."]}}